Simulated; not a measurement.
{"formula": "RhZn3", "space_group": "Pmmn", "property": "optical response and colour of a metal", "method": {"name": "r²SCAN", "program": "dft", "known_error": "In our tests on 21 metals, its reflectance near 633 nm missed the measured one by 4 percentage points in the median, but by 19 to 28 in copper, TiN and AuAl₂, and in an earlier test by 38 in VN."}, "notes": ["The spectrum is that of independent particles, without local fields or spin–orbit coupling. The free electrons' damping isn't calculated, but taken as 0.1 eV. The transitions between bands are smeared by 0.1 eV, and their lifetimes, which would smooth peaks and dips, are left out.", "A reflectance is a flat surface's at normal incidence, and the colour is that of its mirror reflection in daylight. They and ε are means over polarisations. The film is free-standing and has that mean ε, and the sunlight is AM1.5G. The sphere is far smaller than the wavelength, and a value for a range is a mean over photon energy.", "The lowest plasmon is taken as the first energy at which ε₁ rises through zero with an ε₂ under 2, or under 5 if that zero is sharp. The strongest peak of energy loss can lie far higher. Over 8 eV ε₁ often grazes zero, so the plasmon can be many eV wide, and another zero could have counted. Its energy hasn't been tested against measurement."], "caution": "The crystal's structure or ground state is in some doubt; see the notes after the results.", "structure": {"origin_choice": 2, "cell": {"a": 4.258, "b": 5.264, "c": 4.811}, "sites": [["Rh", "2a", 0.25, 0.25, 0.1625], ["Zn", "2b", 0.25, 0.75, 0.1468], ["Zn", "4e", 0.25, 0.0037, 0.6591]], "relaxed_in": "r²SCAN", "starting_structure": "a calculated one from the Open Quantum Materials Database"}, "values": {"unscreened_plasma_energy_of_free_electrons_eV": 5.61, "least_unscreened_plasma_energy_over_polarisations_eV": 4.62, "polarisation_of_plasmon_and_onset": "along a", "lowest_plasmon_eV": 14.42, "interband_onset_eV": null, "reflectance_percent": {"450 nm": 51, "550 nm": 55, "633 nm": 57, "650 nm": 57}, "permittivity_at_633_nm": {"ε1": -3.0, "ε2": 18}, "interband_ε2": {"0.5 eV": 57, "0.75 eV": 46, "1 eV": 29, "1.25 eV": 19, "1.5 eV": 17, "2 eV": 17, "3 eV": 9.7, "5 eV": 7.6}, "plasmonic_quality_−ε1/ε2_at_633_nm": 0.17, "colour_CIELAB": {"L*": 79, "a*": -1, "b*": 4, "C*": 5}, "sunlight_absorbed_by_an_opaque_piece_percent": 38, "daylight_through_a_10_nm_film_percent": 27, "width_of_hyperbolic_range_eV": 0.0, "absorption_of_a_small_sphere_in_water_um2_per_um3": {"400 to 700 nm": 20, "700 to 1350 nm": 5.8}, "mean_interband_ε2_from_800_to_2500_nm": 32}, "ground_state": {"method": "r²SCAN", "program": "dft", "energy_above_hull_meV_per_atom": 26, "magnetic_order": "none"}, "notes_on_the_results": {"notes": ["The free electrons' plasma energy is 5.61 eV (6.6 along a, 4.6 along b and 5.4 along c). The plasmon is given for light polarised along a, where the crystal conducts best. That polarisation's ε₁ first rises through zero at 3.29 eV, but with an ε₂ of 7.3 that is too damped to count as a plasmon. The lowest zero that is sharp, or has little loss, is the plasmon at 14.42 eV.", "Up to 8 eV, the mean ε₂ of the transitions between bands has a local peak of 12 at 4.3 eV. For light polarised along a, the ε₂ of the transitions between bands is already over 1 at 0.3 eV, the lowest energy that is looked at, so no onset is given. A clear window, in which it stays under 1 just above the plasmon, is looked for only where the plasmon lies under 5 eV.", "At 633 nm, by axis, ε is −8.0 + 14i along a, −7.1 + 22i along b and 6.0 + 18i along c. Depending on the polarisation, it reflects 62% along a, 62% along b and 47% along c, a contrast of 15 points.", "The absorption of a small sphere of it in water has no strong, clear peak between 0.5 and 5 eV, but rises to 70 μm² per μm³ by 5 eV. The sphere's plasmon needs ε₁ near −3.5 and a small ε₂.", "From 1.63 eV to 2.46 eV, ε₁ is negative for one polarisation and positive for another, and that is the widest of several such stretches. But to count as hyperbolic it has to be larger in size than ε₂ in both, and no such range is 0.05 eV wide. Within that stretch it comes nearest at 1.88 eV, where ε is −8.8 + 14i along a, −6.2 + 23i along b and 5.8 + 16i along c.", "The remaining notes are on the crystal's structure and ground state.", "The crystal lies 26 meV per atom above another structure of this formula, one from Alexandria in space group I4/mmm."]}, "run_times": {"this_property": ["r²SCAN single point with independent-particle optics (8 atoms, 560 k-points, 280-point k-mesh for the optics, 101 bands, k·p interpolation between the k-points): 61 s on 4 vCPUs (Intel Xeon)."]}}